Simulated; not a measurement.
{"formula": "La5Ir2", "space_group": "C2/c", "property": "magnetic ground state among collinear orders", "method": {"name": "r²SCAN", "program": "dft", "known_error": "On metals with no moment on V to Ni or in an f shell in our tests, it told rightly whether a magnet has a net moment or is an antiferromagnet in 4 of 7, gave moments to 7 of 18 that have no magnetic order, and made weak magnets' moments several times too large. Its competing phases and elements may have used one too. Put on one zero, their energies agreed within 0.13 meV per atom in nine of ten, but about one magnetic run in fifty ended in another state."}, "notes": ["The moments are spins alone, and a site's is that within a sphere whose radius is about 0.4 of its atom's shortest bond.", "A label such as La1 counts that element's sites, in the structure's order.", "The values with spin–orbit coupling rest on a further run, with no atom moved and the spins started along c. All the others leave it out.", "The polarisation is averaged over about 0.1 eV."], "caution": "Some of these results are doubtful; see the notes after them.", "values": {"magnetic_order": "ferromagnetic", "kind_of_order_is_decided_in_this_method": false, "net_moment_μB_per_formula_unit": 0.36, "magnetisation_T": 0.02, "site_moments_μB": {"La1": 0.03, "La2": 0.04}, "spin_polarisation_at_fermi_level_percent": 6, "with_spin_orbit": {"net_spin_moment_μB_per_formula_unit": 0.37}, "without_it_on_the_same_k_points": {"net_spin_moment_μB_per_formula_unit": 0.39}, "list_of_orders": [{"order": "parallel spins", "energy_meV_per_magnetic_atom": 0}, {"order": "no moments", "energy_meV_per_magnetic_atom": 3.4}]}, "structure": {"cell": {"a": 17.014, "b": 6.845, "c": 7.393, "beta": 94.97}, "sites": [["La", "4e", 0, 0.0736, 0.25], ["La", "8f", 0.0912, 0.3935, 0.9095], ["La", "8f", 0.2157, 0.064, 0.3294], ["Ir", "8f", 0.1126, 0.2097, 0.5812]], "relaxed_in": "r²SCAN", "starting_structure": "a calculated one from the Materials Project"}, "ground_state": {"method": "r²SCAN", "program": "dft", "energy_above_hull_meV_per_atom": 0}, "notes_on_the_results": {"notes": ["By their coarse meshes of k-points, the list's energies can be several meV off.", "The magnetic order is undecided, since the lowest states are too close to rank with confidence. One of them has no moments, and the values are for another. DFT often gives a metal weak moments that the real one lacks, so this one's may not be real.", "This is the lowest state found from ten collinear starts. The list's distances and energies, per magnetic atom, are from rougher runs with fewer k-points, on the structure relaxed from parallel spins. With the full k-points, and relaxed only where that promised a gain, the best other state lies 2.8 meV per magnetic atom higher. The atoms that count as magnetic here are 3/5 of the La."]}}